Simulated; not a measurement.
{"formula": "SrSnGeO5", "space_group": "C2/c", "property": "surface energy and band edges", "of": {"face": "(1 3 0)", "termination": "2 O, with O at 0.58 Å beneath it as cut"}, "method": {"name": "r²SCAN on a slab, with HSE06 for the band edges that are marked so", "program": "dft", "known_error": "In our tests on ten faces, ionisation energies were on average 0.4 eV off in HSE06 and 0.8 in r²SCAN, and up to 1.1 and 1.7 too low (MgO), and seven faces' affinities 0.3 and 0.4 eV off on average, and up to 0.9 and 1.2; the surface energy is untested."}, "notes": ["The band edges are the crystal's own, and leave out the face's states in the gap.", "The cut parts a slightly buckled plane of atoms, and a face that ends in the whole plane can have very different values.", "The cut breaks 10.3 Sr–O (2.41 to 2.58 Å) and 7.7 Sn–O (2.11 to 2.12 Å) bonds per nm², for the two new faces together.", "The slab is bare and stoichiometric. A learned potential (PET-OMat) chose its cut and starting positions, from which r²SCAN relaxed it, with its middle held. A reconstruction may have been missed.", "The values leave out spin–orbit coupling.", "The remaining notes are on the crystal's structure and ground state.", "The gap in r²SCAN is typically 20 to 30% too narrow, by our tests."], "structure": {"cell": {"a": 6.917, "b": 9.322, "c": 7.32, "beta": 113.36}, "sites": [["Sr", "4e", 0, 0.3351, 0.25], ["Sn", "4a", 0, 0, 0], ["Ge", "4e", 0, 0.6856, 0.25], ["O", "4e", 0, 0.0766, 0.25], ["O", "8f", 0.1045, 0.2074, 0.6125], ["O", "8f", 0.1844, 0.4318, 0.9203]], "relaxed_in": "r²SCAN", "starting_structure": "a calculated one from the Alexandria database", "slab": {"atoms": 96, "thickness_A": 16.7, "surface_cell": {"a": 7.32, "b": 11.08, "gamma": 106.8}}}, "values": {"surface_energy_J_per_m2": 1.37, "ionisation_energy_eV": 7.43, "electron_affinity_eV": 4.16, "ionisation_energy_hse06_eV": 8.25, "electron_affinity_hse06_eV": 3.9, "gap_at_face_eV": 1.45, "filled_surface_states_above_valence_top_eV": 1.12, "empty_surface_states_below_conduction_bottom_eV": 0.71, "tensile_surface_stress_averaged_over_directions_N_per_m": 1.3, "outer_atoms_move_out_from_slab_middle_A": {"O": -0.24}}, "ground_state": {"method": "r²SCAN", "program": "dft", "energy_above_hull_meV_per_atom": 0, "magnetic_order": "none"}, "run_times": {"this_property": ["The learned potential PET-OMat, first guess at the structure, which DFT may not use (16 atoms): 13 s on 4 vCPUs (AMD EPYC).", "The learned potential PET-OMat, screening and relaxations of candidate slabs, 3 runs (at most 128 atoms): from 99 s (1 face) to 14 min (14 faces) on 16 vCPUs (AMD EPYC), summing to 19 min.", "r²SCAN relaxation in a fixed cell (64 atoms, 6 k-points, cell with vacuum, 5 steps): 61 s on 4 vCPUs (AMD EPYC 9R45).", "r²SCAN relaxation in a fixed cell, 5 runs (cell with vacuum): from 26 s (64 atoms, 6 k-points, 6 steps) to 98 s (96 atoms, 6 k-points, 7 steps) on 16 vCPUs, summing to 3.9 min.", "r²SCAN single point, 6 runs: from 10 s (16 atoms, 54 k-points) to 63 s (64 atoms, 6 k-points, cell with vacuum) on 4 vCPUs, summing to 3.6 min.", "r²SCAN single point, 6 runs (cell with vacuum): from 20 s (48 atoms, 12 k-points) to 83 s (96 atoms, 6 k-points) on 16 vCPUs (Intel Xeon), summing to 3.7 min.", "r²SCAN single point with band energies, 3 runs (cell with vacuum): from 55 s (48 atoms, 12 k-points, bands at 29 k-points) to 1.8 min (96 atoms, 6 k-points, bands at 17 k-points) on 16 vCPUs (Intel Xeon), summing to 4.5 min.", "r²SCAN single point with band energies, 2 runs (16 atoms, bands at 1 k-point): 12 s (24 k-points) and 14 s (45 k-points) on 4 vCPUs (Intel Xeon).", "HSE06 single point with band energies (16 atoms, 24 k-points, bands at 1 k-point): 20 s on 16 vCPUs (Intel Xeon).", "HSE06 single point, 3 runs (cell with vacuum): from 62 s (64 atoms, 4 k-points) to 1.8 min (32 atoms, 6 k-points) on 16 vCPUs, summing to 4.5 min.", "Together these used 9.9 vCPU-hours.", "These runs were for 3 cuts of its faces together."]}}